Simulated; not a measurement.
{"formula": "Ti3Sn", "space_group": "Pm-3n", "property": "plasma frequency and Fermi velocity", "method": {"name": "r²SCAN", "program": "The DFT code and BoltzTraP2 26.3.1", "known_error": "In our tests on 28 metals, its plasma frequencies missed the measured ones by 13% in the median and were mostly too high, most of all in the magnets Fe and FeSn, at 1.7 and 2.6 times the measured."}, "notes": ["BoltzTraP2 interpolated the bands from 146 irreducible k-points. The sums over the Fermi surface are at 300 K, without spin–orbit coupling. The plasma frequency is Drude's, unscreened. All electrons are taken to have one mean free path λ, which isn't calculated. Correlations that make electrons heavier are left out.", "These are the figures of the magnetic order that is given, and can change much with that order.", "The remaining notes are on the crystal's structure and ground state.", "r²SCAN can give a metal moments that are too large, or that the real one lacks, and can choose the wrong order."], "values": {"plasma_frequency_eV": 2.81, "rms_fermi_velocity_1e5_m_per_s": 3.06, "resistivity_times_mean_free_path_1e-16_ohm_m2": 19.7, "spin_polarisation_of_current_percent": 18}, "structure": {"cell": {"a": 5.269}, "sites": [["Ti", "6c", 0.25, 0, 0.5], ["Sn", "2a", 0, 0, 0]], "relaxed_in": "r²SCAN", "starting_structure": "a calculated one from the Alexandria database"}, "ground_state": {"method": "r²SCAN", "program": "dft", "energy_above_hull_meV_per_atom": 0, "magnetic_order": "ferromagnetic"}, "notes_on_the_results": {"notes": ["The mean plasma frequency is 2.16 eV for the majority spin and 1.80 eV for the minority spin, which add in squares. In these sums the two spins have 0.30 and 0.29 states per eV and atom, with root-mean-square velocities of 3.32 and 2.78 × 10⁵ m/s. With one relaxation time, the current's spin polarisation is 18%, in favour of the majority spin."]}, "run_times": {"this_property": ["r²SCAN single point with band energies (8 atoms, 864 k-points, bands at 28 k-points, spin-polarised): 38 s on 4 vCPUs (Intel Xeon).", "r²SCAN single point with band energies, 4 runs (8 atoms, 864 k-points, spin-polarised): from 12 s (bands at 70 k-points) to 33 s (bands at 320 k-points) on 16 vCPUs (Intel Xeon), summing to 94 s.", "BoltzTraP2, band interpolation and Boltzmann transport, 3 runs (8 atoms): from 5 s (16 bands, 28 irreducible k-points) to 5 s (18 bands, 146 irreducible k-points) on 4 vCPUs (AMD EPYC), summing to 15 s.", "Together these used 29 vCPU-minutes."]}}